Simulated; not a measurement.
{"formula": "W2TeS3", "space_group": "P-6m2", "property": "band gap under pressure", "method": {"name": "r²SCAN+rVV10, from cells of slightly less and more volume with the shape and atoms relaxed, at 0 K", "program": "dft", "known_error": "In our tests of r²SCAN on nine mostly stiff crystals without moments, the gap's dE/d ln V was on average 1.0 eV from the measured one and its dE/dP 7 meV per GPa, though a soft crystal's error per GPa can be many times that."}, "notes": ["Its molecules, chains or layers are only weakly bound to one another, so the modulus, and any slope per GPa, is rough."], "caution": "Some of these results are doubtful; see the notes after them.", "values": {"gap_slope_with_pressure_meV_per_GPa": 8.7, "gap_slope_with_log_volume_eV": -0.35, "least_direct_gap_slope_with_log_volume_eV": -1.68, "hydrostatic_bulk_modulus_GPa": 40.3}, "structure": {"cell": {"a": 3.251, "c": 25.922}, "sites": [["W", "1a", 0, 0, 0], ["W", "1b", 0, 0, 0.5], ["W", "2h", "1/3", "2/3", 0.2385], ["Te", "2h", "1/3", "2/3", 0.4259], ["S", "2g", 0, 0, 0.1793], ["S", "2g", 0, 0, 0.2978], ["S", "2h", "1/3", "2/3", 0.0593]], "relaxed_in": "r²SCAN+rVV10", "starting_structure": "a calculated one from the Alexandria database"}, "ground_state": {"method": "r²SCAN+rVV10", "program": "dft", "energy_above_hull_meV_per_atom": 74, "band_gap_eV": 0.09, "band_gap_with_spin_orbit_eV": 0.0, "magnetic_order": "none"}, "notes_on_the_results": {"notes": ["With 1% less and more volume (steps of 0.01 in ln V), and the shape and atoms relaxed, the pressure changes by +0.43 and −0.37 GPa, which is a bulk modulus of 40.3 GPa. Each 1% of volume changes a by 0.11% and c by 0.78%.", "The r²SCAN+rVV10 gap changes by +4 meV when squeezed and by −3 meV when stretched, so dE/d ln V is −0.35 eV and dE/dP is 8.7 meV per GPa.", "The least direct gap changes by +17 meV when squeezed and by −17 meV when stretched, so its dE/d ln V is −1.68 eV and its dE/dP is 41.8 meV per GPa.", "A slope of under 1 eV in the volume is within the method's error, so even its sign is unsure.", "Spin–orbit coupling closes the gap in r²SCAN+rVV10, so these values, which leave it out, may be far off.", "The remaining notes are on the crystal's structure and ground state.", "Learned potentials relaxed some other structures of this formula and put them higher, and DFT didn't calculate them, so one may still be lower.", "In r²SCAN+rVV10, a gap as narrow as this crystal's is often half the real one, or less.", "Spin–orbit coupling takes the ground state's density of states at the Fermi level from 0.00 to 0.02 per eV per atom."]}, "run_times": {"this_property": ["r²SCAN+rVV10 relaxation in a fixed cell, 5 runs (12 atoms, 450 k-points): from 14 s (1 step) to 66 s (3 steps) on 16 vCPUs, summing to 2.4 min.", "r²SCAN+rVV10 single point with band energies, 3 runs (12 atoms, 288 k-points, bands at 108 k-points): 10 to 36 s each on 16 vCPUs, summing to 68 s.", "Together these used 57 vCPU-minutes."]}}